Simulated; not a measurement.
{"formula": "Ag2Mn2GeS6", "space_group": "C2/m", "property": "electric field gradients and quadrupole couplings", "method": {"name": "r²SCAN", "program": "dft", "known_error": "In our tests on 74 crystals, none a known magnet or with a U, 83 quadrupole couplings lay typically 10% from the measured ones, but small ones can be far off, and in four salts with nearly degenerate d orbitals Fe's Mössbauer splittings were mostly 1.6 to 3 times too large."}, "notes": ["The gradients are for atoms at rest. Vzz is the tensor's principal value of largest size. A coupling is the size of eQVzz/h, for the isotope's tabulated quadrupole moment Q (Stone, IAEA, INDC(NDS)-0833, 2021). A site's number counts its element's sites in the structure's order.", "The gradients are those of the magnetic state, whose order, uneven filling of the orbitals or slight distortion can give a site a gradient or an asymmetry that the structure's symmetry forbids. Where it makes a site's atoms differ, the largest is given. An NQR line leaves out the hyperfine field of that order, which would split it.", "The remaining notes are on the crystal's structure and ground state.", "r²SCAN can choose the wrong magnetic order, or give one to a crystal that really has none."], "caution": "The crystal's structure or ground state is in some doubt; see the notes after the results.", "structure": {"cell": {"a": 6.373, "b": 10.261, "c": 6.699, "beta": 101.33}, "sites": [["Ag", "4g", 0, 0.1573, 0], ["Mn", "4h", 0, 0.3362, 0.5], ["Ge", "2c", 0, 0, 0.5], ["S", "4i", 0.7068, 0, 0.6958], ["S", "8j", -0.184, 0.1676, 0.2897]], "relaxed_in": "r²SCAN", "starting_structure": "a calculated one from the Alexandria database"}, "values": {"sites": {"Ag": {"Vzz_1e21_V_per_m2": -14.5, "asymmetry": 0.26}, "Mn": {"Vzz_1e21_V_per_m2": 1.97, "asymmetry": 0.23, "Vzz_axis": "at 88° to its shortest bond (to S)", "isotope": "55Mn", "quadrupole_coupling_size_MHz": 15.7, "highest_NQR_line_MHz": 4.67}, "Ge": {"Vzz_1e21_V_per_m2": 5.5, "asymmetry": 0.08, "isotope": "73Ge", "quadrupole_coupling_size_MHz": 26.1, "highest_NQR_line_MHz": 4.34}, "S1": {"Vzz_1e21_V_per_m2": 3.35, "asymmetry": 0.35, "isotope": "33S", "quadrupole_coupling_size_MHz": 5.62, "highest_NQR_line_MHz": 2.87}, "S2": {"Vzz_1e21_V_per_m2": 5.33, "asymmetry": 0.71, "isotope": "33S", "quadrupole_coupling_size_MHz": 8.95, "highest_NQR_line_MHz": 4.83}}}, "ground_state": {"method": "r²SCAN", "program": "dft", "energy_above_hull_meV_per_atom": 61, "magnetic_order": "antiferromagnetic"}, "notes_on_the_results": {"notes": ["By Löwdin's projections, Mn's d orbitals hold 5.34 electrons, and dxy + dx²−y² − (dxz + dyz)/2 − dz² is −0.13, with z along the axis of Vzz. These counts move charge from anions to cations, so they compare only between sites with like neighbours, and to about 0.03 electron. A positive imbalance makes Vzz more positive, but uneven p orbitals, which aren't counted, often outweigh it.", "The remaining notes are on the crystal's structure and ground state.", "The crystal's relaxation moved far from the starting structure.", "Without a U, the gap in r²SCAN of a compound with moments on an open d shell can be several times too narrow."]}, "run_times": {"this_property": ["r²SCAN single point with electric field gradients (22 atoms, 224 k-points, spin-polarised): 3.3 min on 16 vCPUs (AMD EPYC).", "r²SCAN single point (22 atoms, 224 k-points, spin-polarised): 3.6 min on 16 vCPUs (AMD EPYC).", "Together these used 1.8 vCPU-hours."]}}